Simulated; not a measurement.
{"formula": "Tl4Ba3O9", "space_group": "R3", "property": "spin–orbit splittings at the band edges", "method": {"name": "r²SCAN with spin–orbit coupling", "program": "dft", "known_error": "In our tests on 11 semiconductors with no atom heavier than tellurium, r²SCAN's split-off energies were typically 5% under the measured ones (in Carrier and Wei, arXiv:cond-mat/0403409), while its gaps are usually too narrow, and its spin splittings have had only one test against measurement (Sakano et al., arXiv:1205.3005)."}, "notes": ["The bands, and so the gap, were made self-consistent with spin–orbit coupling, with no atom moved.", "Coordinates of k are in the reciprocal axes of the conventional cell."], "caution": "Some of these results are doubtful; see the notes after them.", "values": {"r²SCAN_gap_without_the_coupling_eV": 0.41, "r²SCAN_gap_with_the_coupling_eV": 0.4, "valence_top_at": "zone-boundary point k = (0, 0.5, 1)", "conduction_bottom_at": "Γ", "valence_spin_splitting_meV": 0, "valence_spin_splitting_coefficient_α_eV_Å": 0.06, "conduction_spin_splitting_meV": 0, "conduction_spin_splitting_coefficient_α_eV_Å": "under 0.05"}, "structure": {"cell": {"a": 6.081, "c": 25.462}, "sites": [["Tl", "3a", 0, 0, 0], ["Tl", "3a", 0, 0, 0.1227], ["Tl", "3a", 0, 0, 0.4409], ["Tl", "3a", 0, 0, 0.5644], ["Ba", "3a", 0, 0, 0.2723], ["Ba", "3a", 0, 0, 0.698], ["Ba", "3a", 0, 0, 0.8637], ["O", "9b", 0.0168, 0.5819, 0.7268], ["O", "9b", 0.0977, 0.3361, 0.6148], ["O", "9b", 0.1104, 0.7665, 0.1735]], "relaxed_in": "r²SCAN", "starting_structure": "a calculated one from the Alexandria database"}, "ground_state": {"method": "r²SCAN", "program": "dft", "energy_above_hull_meV_per_atom": 57, "magnetic_order": "none"}, "notes_on_the_results": {"notes": ["r²SCAN's gap with the coupling, 0.40 eV, is well under HSE06's with spin–orbit coupling, 0.93, which can make the spin splittings many times too large.", "Without the coupling, neither edge is a threefold level that lies clear of the other bands, so no split-off energy is given.", "Spins at the valence edge: the band's two branches lie within 1 meV of each other. Near the zone-boundary point k = (0, 0.5, 1) they part by 2αk, with a linear coefficient α of 0.06 eV Å roughly along [2 3 −1] and next to nothing across it. The spins keep mostly to one axis, roughly along [3 3 2]. Their component along it makes up 97% of their squared length, with each direction of k weighted by its splitting squared. The points that are equivalent to it, or nearly, have other axes, and over them all the share is 84%. Rashba's pattern makes up 30% of the spins' squared length, with the same weights.", "Spins at the conduction edge: the band's two branches lie within 1 meV of each other. Near Γ they have no splitting that is linear in k, or one with a coefficient under 0.05 eV Å. The fit gives about 0.028, which is too small to be resolved here.", "The remaining notes are on the crystal's structure and ground state.", "In r²SCAN, a gap as narrow as this crystal's is often half the real one, or less."]}, "run_times": {"this_property": ["r²SCAN+SOC single point with band energies (16 atoms, 81 k-points, with a search for the band edges over many further k-points): 89 s on 16 vCPUs (Intel Xeon)."]}}